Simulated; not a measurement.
{"formula": "C15H10BrClO2S", "space_group": "P-1", "property": "Bader charges", "method": {"name": "r²SCAN+rVV10, with Bader's analysis of the density", "program": "our DFT code", "known_error": "In our tests on over 100 crystals, our DFT code's and VASP's mean charges of an element differed by 0.01 e in the median, and by about 0.3 e at most, in perchlorates, where our DFT code's match a calculation with all the electrons."}, "notes": ["Sites are numbered by element in the order of the structure's list, and are given only where an element's atoms differ by 0.05 e or more.", "A Bader charge is not an oxidation state: in a salt it's usually smaller, and in an alloy it also counts how the atoms share the space.", "Our own script averages the atoms' charges, and gives any maximum of the density on a bond between two like atoms of a non-metal or metalloid to those atoms.", "The remaining notes are on the crystal's structure and ground state.", "In a crystal of molecules, the gap in r²SCAN+rVV10 was typically 35 to 45% narrower than by G₀W₀ in our tests."], "values": {"mean_charges_e": {"C": 0.04, "H": 0.08, "O": -1.24, "S": 1.41, "Br": -0.07, "Cl": -0.25}, "charges_of_unlike_sites_e": {"C1": 0.0, "C2": -0.01, "C3": -0.12, "C4": 0.02, "C5": 0.02, "C6": -0.2, "C7": 0.48, "C8": -0.01, "C9": -0.18, "C10": 0.45, "C11": 0.05, "C12": 0.03, "C13": 0.01, "C14": 0.05, "C15": 0.01, "O1": -1.15, "O2": -1.33}, "mean_basin_volumes_Å3": {"C": 10.5, "H": 6.6, "O": 16.6, "S": 15.6, "Br": 34.8, "Cl": 31.2}}, "structure": {"cell": {"a": 6.356, "b": 9.67, "c": 11.663, "alpha": 99.69, "beta": 91.28, "gamma": 104.35}, "sites": [["C", "2i", 0.0159, 0.4392, 0.2924], ["C", "2i", 0.0513, 0.9789, 0.8322], ["C", "2i", 0.0737, 0.2321, 0.8894], ["C", "2i", 0.1434, 0.7969, 0.0854], ["C", "2i", 0.1728, 0.122, 0.8483], ["C", "2i", 0.1678, 0.0507, 0.1451], ["C", "2i", 0.1699, 0.3771, 0.3496], ["C", "2i", 0.2651, 0.9407, 0.1032], ["C", "2i", 0.3032, 0.2923, 0.3061], ["C", "2i", 0.3399, 0.3362, 0.5014], ["C", "2i", 0.3525, 0.8072, 0.4673], ["C", "2i", 0.4072, 0.3367, 0.6146], ["C", "2i", 0.418, 0.2642, 0.4037], ["C", "2i", 0.4238, 0.8097, 0.5811], ["C", "2i", 0.4355, 0.7373, 0.3705], ["H", "2i", 0.032, 0.5513, 0.3347], ["H", "2i", 0.0469, 0.4354, 0.2006], ["H", "2i", 0.1284, 0.8916, 0.8043], ["H", "2i", 0.1527, 0.6214, 0.703], ["H", "2i", 0.2164, 0.7104, 0.0495], ["H", "2i", 0.3431, 0.1479, 0.8303], ["H", "2i", 0.3422, 0.3922, 0.6884], ["H", "2i", 0.3594, 0.8672, 0.654], ["H", "2i", 0.3726, 0.7394, 0.2839], ["H", "2i", 0.4341, 0.9675, 0.0825], ["O", "2i", 0.1885, 0.4036, 0.4683], ["O", "2i", 0.4501, 0.766, 0.8664], ["S", "2i", 0.3198, 0.2365, 0.1563], ["Br", "2i", 0.246, 0.4266, 0.9162], ["Cl", "2i", 0.1493, 0.8924, 0.4432]], "relaxed_in": "r²SCAN+rVV10", "starting_structure": "a measured one from the Crystallography Open Database"}, "ground_state": {"method": "r²SCAN+rVV10", "program": "our DFT code", "energy_above_hull_meV_per_atom": 270, "magnetic_order": "none"}, "run_times": {"this_property": ["Our DFT code, r²SCAN+rVV10 single point with Bader charges (60 atoms, 72 k-points): 54 s on 16 vCPUs (Intel Xeon)."]}}